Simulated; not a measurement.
{"formula": "TaRhIrGa", "space_group": "I-4m2", "property": "electric field gradients and quadrupole couplings", "method": {"name": "r²SCAN", "program": "dft", "known_error": "These runs use's own PAW data, which differ from the ground state's."}, "notes": ["The gradients are for atoms at rest. Vzz is the tensor's principal value of largest size. A coupling is the size of eQVzz/h, for the isotope's tabulated quadrupole moment Q (Stone, IAEA, INDC(NDS)-0833, 2021).", "Spin–orbit coupling is left out, which can move the gradients at and beside Ta and Ir. In our tests it moved some heavy elements' by next to nothing, and Bi's in Bi₂Se₃ by over half."], "caution": "Some of these results are doubtful; see the notes after them.", "structure": {"cell": {"a": 4.016, "c": 7.352}, "sites": [["Ta", "2a", 0, 0, 0], ["Rh", "2c", 0, 0.5, 0.25], ["Ir", "2d", 0, 0.5, 0.75], ["Ga", "2b", 0, 0, 0.5]], "relaxed_in": "r²SCAN", "starting_structure": "a calculated one from the Alexandria database"}, "values": {"sites": {"Ta": {"Vzz_1e21_V_per_m2": -9.33, "asymmetry": 0.0, "isotope": "181Ta", "quadrupole_coupling_size_MHz": 715, "highest_NQR_line_MHz": 153}, "Rh": {"Vzz_1e21_V_per_m2": -2.78, "asymmetry": 0.0}, "Ir": {"Vzz_1e21_V_per_m2": -5.07, "asymmetry": 0.0, "Vzz_axis": "along c", "isotope": "191Ir", "quadrupole_coupling_size_MHz": 100.0, "highest_NQR_line_MHz": 50.0}, "Ga": {"Vzz_1e21_V_per_m2": 2.76, "asymmetry": 0.0, "isotope": "69Ga", "quadrupole_coupling_size_MHz": 11.4, "highest_NQR_line_MHz": 5.71}}}, "ground_state": {"method": "r²SCAN", "program": "dft", "energy_above_hull_meV_per_atom": 0, "magnetic_order": "none"}, "notes_on_the_results": {"notes": ["By Löwdin's projections in the DFT code, Ir's d orbitals hold 7.98 electrons, and dxy + dx²−y² − (dxz + dyz)/2 − dz² is −0.05, with z along the axis of Vzz. These counts move charge from anions to cations, so they compare only between sites with like neighbours, and to about 0.03 electron. A positive imbalance makes Vzz more positive, but uneven p orbitals, which aren't counted, often outweigh it.", "The gradient at Ir is less sure than the known error says.", "At Ta, Rh and Ga, a coarser mesh of k-points may change the gradient by up to a quarter, or by 0.04 × 10²¹ V/m² where it is small."]}, "run_times": {"this_property": ["r²SCAN single point with electric field gradients (4 atoms, 18,000 k-points): 4.4 min on 4 vCPUs (Intel Xeon).", "r²SCAN single point with electric field gradients on a coarser k-mesh as a check (4 atoms, 6,400 k-points): 33 s on 4 vCPUs (Intel Xeon).", "r²SCAN single point (4 atoms, 3,456 k-points): 27 s on 4 vCPUs (AMD EPYC).", "Together these used 21 vCPU-minutes."]}}